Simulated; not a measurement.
{"material": "Ag(001) on Ta₂O₅(110) (B-type pentoxide structure)", "family": "metal films on oxides and halides", "design": {"metal": "Ag(001)", "substrate": "Ta2O5(110)"}, "interface": "Ag(001) on Ta₂O₅(110) (B-type pentoxide structure)", "metal_structure": "fcc", "model": "A clean film on a clean face, at 0 K. It is strained to a common cell with at least six of its atoms to a layer, and never to a smaller one or a multiple of that, even where the two lattices match, so it usually meets the face at many different sites. The work of adhesion is the work to part them, or twice the metal's surface energy if that is less. The contact angle follows from it by the Young–Dupré equation.", "method": "r²SCAN+rVV10 with PAW at 450 eV, in the DFT code. The learned potential PET-MAD searched for the face's reconstruction and the film's placing, and DFT relaxed the lowest that it found, with the ceramic's lower half held and the film's outer layers rigid. There is no dipole correction. Each material's crystal and surface energy, and an insulator's band edges, were calculated once beforehand, and aren't among this design's timed runs.", "check_against_measurements": {"summary": "The work of adhesion was compared with published wetting, mostly read at second hand (Harding 1970, Ogino 1973, Li 1992, Gladkikh 2015, and others). Nearly all is of liquid drops, whose works were divided by 0.78, the median ratio of the liquids' measured tensions to the calculated surface energies. On 46 pairs, changes were 0.73 J/m² off, against 0.84 for predicting none, but changes of substrate alone were no better than predicting none, and Fe, Co and Ni on silica came out about 1 J/m² too low. So the least change is supported only for a change of metal. A single contact angle, fitted to all pairs, does better, at 0.60. Pairs that reacted in the laboratory were left out, though some are allowed here, such as Ti on MgO. The angle was not scored, and the height and the barrier are unchecked. Three pairs that were found later, on Y₂O₃ and BaTiO₃, were missed by 0.4 to 0.6 J/m², and leave those figures nearly as they are. Only 16 of the listed crystals were compared, so the rest are unchecked, as are films of Sb, Bi and compounds.", "properties": {"work of adhesion": {"bar": "missed, with an error in a change of 0.73 J/m² where at most 0.45 was allowed, and 73% of signs right where 80% were needed", "least_change_taken_as_resolved": "0.8 J/m²"}}, "failed": {"a work of adhesion's change between two substrates": "an error in a change of 0.68 J/m², against a bar of 0.45 and 0.60 for predicting no change"}}, "known_limit": "The work to part is the strained film's, while the metal's surface energy is the unstrained one. The contact angle, the cap on the work of adhesion and any interface energy therefore mix the two, and may be biased where the strain changes the film's area by over 5%, as it does in this cell. The size of that bias wasn't calculated.", "warnings": ["There is no Hubbard U, and no spin unless the metal is a magnet, so electrons that pass to the oxide's cations are poorly described."], "work_of_adhesion_J_per_m2": 0.81, "work_to_part_J_per_m2": 0.81, "work_to_part_before_sides_relax_J_per_m2": 0.98, "work_to_part_by_PET_MAD_J_per_m2": 0.45, "given_back_as_sides_relax_J_per_m2": {"film": 0.02, "ceramic": 0.15}, "contact_angle_degrees": 112, "metal_surface_energy_J_per_m2": 1.29, "ceramic_surface_energy_mean_of_both_faces_J_per_m2": 1.43, "first_layer_above_highest_ceramic_atom_angstrom": 2.17, "first_layer_to_nearest_ceramic_atom": {"Ag–O": {"least_angstrom": 2.36, "mean_angstrom": 2.88, "film_atoms": 14, "film_atoms_near_the_least": 7, "near_means_within_angstrom": 0.35}, "Ag–Ta": {"least_angstrom": 2.82, "mean_angstrom": 3.43, "film_atoms": 14, "film_atoms_near_the_least": 5, "near_means_within_angstrom": 0.35}}, "in_the_top_angstrom_of_a_cell_of_the_bare_face": "2 O and 1 Ta", "area_angstrom2": 110.0, "film_principal_strains": [-0.001, -0.0528], "angle_as_laid_between_film_shortest_in_plane_bond_and_face_shortest_repeat_degrees": 0.0, "k_mesh": [5, 2, 1], "electron_barrier_with_HSE06_edges_eV": 1.83, "ceramic_HSE06_gap_on_its_mesh_eV": 4.79, "barrier_range_over_the_middle_atoms_eV": 0.73, "barrier_definition": "The bulk's HSE06 conduction edge, lined up on the electrostatic potential at the slab's middle atoms, less the slab's r²SCAN+rVV10 Fermi level. The range is the span of those atoms' line-ups. That span is between single sites of a thin, relaxed slab, and isn't the mean's error. In 173 test designs the innermost atoms alone moved the mean by at most about 0.25 eV.", "bulk_HSE06_and_r2SCAN_edges_seconds_on_16_CPUs": 100, "crystals": ["Ta₂O₅ is indexed in C2/c, with a = 12.782 Å, b = 4.846 Å, c = 5.512 Å, β = 104.2°, as DFT relaxed it. It started from the Crystallography Open Database's entry 1528678, of Nb2O5, which PET-MAD relaxed first."], "structure_relaxed_by_PET_MAD": {"cell_angstrom": [[5.512, 0.0, 0.0], [0.807, 19.957, 0.0], [0.0, 0.0, 27.904]], "elements": ["O", "O", "O", "Ta", "Ta", "Ta", "O", "O", "O", "O", "O", "O", "O", "O", "O", "Ta", "Ta", "Ta", "O", "O", "O", "O", "O", "O", "Ta", "Ta", "Ta", "O", "O", "O", "O", "O", "O", "O", "O", "O", "Ta", "Ta", "Ta", "O", "O", "O", "O", "O", "O", "Ta", "Ta", "Ta", "O", "O", "O", "O", "O", "O", "O", "O", "O", "Ta", "Ta", "Ta", "O", "O", "O", "O", "O", "O", "Ta", "Ta", "Ta", "O", "O", "O", "O", "O", "O", "O", "O", "O", "Ta", "Ta", "Ta", "O", "O", "O", "Ag", "Ag", "Ag", "Ag", "Ag", "Ag", "Ag", "Ag", "Ag", "Ag", "Ag", "Ag", "Ag", "Ag", "Ag", "Ag", "Ag", "Ag", "Ag", "Ag", "Ag", "Ag", "Ag", "Ag", "Ag", "Ag", "Ag", "Ag", "Ag", "Ag", "Ag", "Ag", "Ag", "Ag", "Ag", "Ag", "Ag", "Ag", "Ag", "Ag", "Ag", "Ag", "Ag", "Ag", "Ag", "Ag", "Ag", "Ag", "Ag", "Ag", "Ag", "Ag", "Ag", "Ag", "Ag", "Ag"], "positions_angstrom": [[5.238, 4.627, 5.5], [3.67, 11.279, 5.5], [2.101, 17.931, 5.5], [0.214, 2.833, 6.097], [4.158, 9.485, 6.097], [2.589, 16.138, 6.097], [0.276, 0.993, 5.628], [4.22, 7.646, 5.628], [2.652, 14.298, 5.628], [2.724, 0.576, 6.55], [1.156, 7.229, 6.55], [5.099, 13.881, 6.55], [1.899, 3.075, 6.663], [5.842, 9.727, 6.663], [4.274, 16.38, 6.663], [5.02, 6.116, 6.748], [3.451, 12.768, 6.748], [1.883, 19.42, 6.748], [4.558, 2.713, 7.479], [2.99, 9.365, 7.479], [1.421, 16.017, 7.479], [3.505, 5.5, 7.644], [1.936, 12.152, 7.644], [5.88, 18.804, 7.644], [2.895, 1.831, 7.968], [1.326, 8.483, 7.968], [5.27, 15.136, 7.968], [0.696, 5.204, 8.106], [4.64, 11.856, 8.106], [3.071, 18.508, 8.106], [1.092, 0.964, 8.439], [5.036, 7.617, 8.439], [3.467, 14.269, 8.439], [3.882, 0.627, 9.082], [2.314, 7.279, 9.082], [0.745, 13.931, 9.082], [2.202, 5.169, 9.203], [0.634, 11.821, 9.203], [4.577, 18.474, 9.203], [2.566, 3.295, 9.241], [0.997, 9.947, 9.241], [4.941, 16.599, 9.241], [5.357, 2.976, 10.244], [3.795, 9.632, 10.256], [2.223, 16.28, 10.244], [0.14, 1.148, 10.198], [4.091, 7.796, 10.202], [2.524, 14.449, 10.199], [3.996, 5.619, 10.273], [2.438, 12.268, 10.273], [0.857, 18.927, 10.272], [1.278, 5.319, 10.954], [5.232, 11.971, 10.963], [3.645, 18.62, 10.956], [1.693, 1.102, 11.248], [5.648, 7.758, 11.233], [4.086, 14.412, 11.231], [4.978, 4.489, 11.457], [3.409, 11.136, 11.46], [1.825, 17.783, 11.452], [4.422, 0.796, 11.74], [2.865, 7.454, 11.734], [1.308, 14.095, 11.738], [3.405, 3.582, 12.147], [1.829, 10.262, 12.16], [5.743, 16.898, 12.112], [2.843, 0.188, 12.532], [1.285, 6.85, 12.534], [5.233, 13.498, 12.524], [0.557, 3.273, 12.815], [4.507, 9.933, 12.849], [2.898, 16.558, 12.83], [5.143, 5.758, 12.853], [3.59, 12.408, 12.86], [2.006, 19.038, 12.865], [2.107, 5.425, 13.744], [0.544, 12.102, 13.798], [4.486, 18.719, 13.746], [2.182, 3.509, 13.513], [0.622, 10.173, 13.541], [4.538, 16.804, 13.494], [2.634, 1.562, 13.902], [1.087, 8.239, 13.871], [5.034, 14.895, 13.852], [8.319, 35.328, 16.064], [8.203, 32.433, 15.965], [8.013, 29.608, 16.191], [7.985, 26.737, 16.029], [7.858, 23.91, 16.259], [7.674, 21.084, 16.044], [8.43, 38.162, 16.001], [11.066, 35.344, 16.151], [10.944, 32.424, 16.028], [10.753, 29.596, 16.125], [10.739, 26.747, 16.068], [10.622, 23.919, 16.074], [10.447, 21.092, 16.05], [11.196, 38.175, 16.104], [9.734, 36.746, 18.205], [9.638, 33.867, 18.152], [9.474, 31.061, 18.201], [9.381, 28.163, 18.217], [9.294, 25.352, 18.218], [9.166, 22.455, 18.241], [9.034, 19.634, 18.179], [6.989, 36.746, 18.205], [6.891, 33.869, 18.172], [6.715, 31.055, 18.22], [6.625, 28.162, 18.212], [6.524, 25.354, 18.235], [6.391, 22.462, 18.216], [6.286, 19.639, 18.154], [8.298, 35.309, 20.367], [8.183, 32.458, 20.367], [8.068, 29.608, 20.367], [7.953, 26.756, 20.367], [7.837, 23.906, 20.367], [7.722, 21.055, 20.367], [8.414, 38.16, 20.367], [11.054, 35.309, 20.367], [10.939, 32.458, 20.367], [10.824, 29.608, 20.367], [10.709, 26.756, 20.367], [10.594, 23.906, 20.367], [10.478, 21.055, 20.367], [11.17, 38.16, 20.367], [9.734, 36.735, 22.404], [9.619, 33.884, 22.404], [9.504, 31.033, 22.404], [9.388, 28.182, 22.404], [9.273, 25.331, 22.404], [9.158, 22.48, 22.404], [9.043, 19.629, 22.404], [6.978, 36.735, 22.404], [6.863, 33.884, 22.404], [6.748, 31.033, 22.404], [6.632, 28.182, 22.404], [6.517, 25.331, 22.404], [6.402, 22.48, 22.404], [6.286, 19.629, 22.404]]}, "structure_relaxed_by_DFT": {"cell_angstrom": [[5.512, 0.0, 0.0], [0.807, 19.957, 0.0], [0.0, 0.0, 27.904]], "elements": ["O", "O", "O", "Ta", "Ta", "Ta", "O", "O", "O", "O", "O", "O", "O", "O", "O", "Ta", "Ta", "Ta", "O", "O", "O", "O", "O", "O", "Ta", "Ta", "Ta", "O", "O", "O", "O", "O", "O", "O", "O", "O", "Ta", "Ta", "Ta", "O", "O", "O", "O", "O", "O", "Ta", "Ta", "Ta", "O", "O", "O", "O", "O", "O", "O", "O", "O", "Ta", "Ta", "Ta", "O", "O", "O", "O", "O", "O", "Ta", "Ta", "Ta", "O", "O", "O", "O", "O", "O", "O", "O", "O", "Ta", "Ta", "Ta", "O", "O", "O", "Ag", "Ag", "Ag", "Ag", "Ag", "Ag", "Ag", "Ag", "Ag", "Ag", "Ag", "Ag", "Ag", "Ag", "Ag", "Ag", "Ag", "Ag", "Ag", "Ag", "Ag", "Ag", "Ag", "Ag", "Ag", "Ag", "Ag", "Ag", "Ag", "Ag", "Ag", "Ag", "Ag", "Ag", "Ag", "Ag", "Ag", "Ag", "Ag", "Ag", "Ag", "Ag", "Ag", "Ag", "Ag", "Ag", "Ag", "Ag", "Ag", "Ag", "Ag", "Ag", "Ag", "Ag", "Ag", "Ag"], "positions_angstrom": [[5.238, 4.627, 5.5], [3.67, 11.279, 5.5], [2.101, 17.931, 5.5], [0.214, 2.833, 6.097], [4.158, 9.485, 6.097], [2.589, 16.138, 6.097], [0.276, 0.993, 5.628], [4.22, 7.646, 5.628], [2.652, 14.298, 5.628], [2.724, 0.576, 6.55], [1.156, 7.229, 6.55], [5.099, 13.881, 6.55], [1.899, 3.075, 6.663], [5.842, 9.727, 6.663], [4.274, 16.38, 6.663], [5.02, 6.116, 6.748], [3.451, 12.768, 6.748], [1.883, 19.42, 6.748], [4.558, 2.713, 7.479], [2.99, 9.365, 7.479], [1.421, 16.017, 7.479], [3.505, 5.5, 7.644], [1.936, 12.152, 7.644], [5.88, 18.804, 7.644], [2.895, 1.831, 7.968], [1.326, 8.483, 7.968], [5.27, 15.136, 7.968], [0.696, 5.204, 8.106], [4.64, 11.856, 8.106], [3.071, 18.508, 8.106], [1.092, 0.964, 8.439], [5.036, 7.617, 8.439], [3.467, 14.269, 8.439], [3.882, 0.627, 9.082], [2.314, 7.279, 9.082], [0.745, 13.931, 9.082], [2.202, 5.169, 9.203], [0.634, 11.821, 9.203], [4.577, 18.474, 9.203], [2.566, 3.295, 9.241], [0.997, 9.947, 9.241], [4.941, 16.599, 9.241], [5.369, 2.986, 10.223], [3.806, 9.643, 10.234], [2.238, 16.288, 10.225], [0.128, 1.153, 10.206], [4.079, 7.801, 10.209], [2.514, 14.451, 10.207], [3.994, 5.616, 10.261], [2.434, 12.264, 10.259], [0.856, 18.923, 10.257], [1.278, 5.32, 10.933], [5.23, 11.971, 10.946], [3.646, 18.623, 10.936], [1.685, 1.096, 11.232], [5.641, 7.752, 11.212], [4.077, 14.404, 11.217], [4.971, 4.485, 11.46], [3.399, 11.128, 11.461], [1.823, 17.783, 11.448], [4.414, 0.81, 11.722], [2.859, 7.47, 11.717], [1.299, 14.105, 11.719], [3.42, 3.582, 12.143], [1.83, 10.265, 12.145], [5.753, 16.899, 12.087], [2.842, 0.193, 12.537], [1.285, 6.851, 12.533], [5.23, 13.493, 12.527], [0.541, 3.289, 12.827], [4.47, 9.944, 12.86], [2.877, 16.575, 12.838], [5.137, 5.769, 12.842], [3.58, 12.418, 12.851], [1.999, 19.05, 12.853], [2.107, 5.447, 13.714], [0.532, 12.109, 13.78], [4.481, 18.732, 13.713], [2.176, 3.523, 13.506], [0.602, 10.176, 13.521], [4.533, 16.813, 13.466], [2.615, 1.572, 13.873], [1.054, 8.24, 13.837], [5.018, 14.903, 13.816], [8.303, 35.345, 16.018], [8.191, 32.469, 15.925], [8.04, 29.644, 16.137], [7.98, 26.754, 16.018], [7.819, 23.911, 16.208], [7.682, 21.078, 16.005], [8.424, 38.166, 15.954], [11.053, 35.334, 16.115], [10.932, 32.417, 15.995], [10.79, 29.595, 16.078], [10.732, 26.738, 16.005], [10.573, 23.903, 16.02], [10.455, 21.085, 16.019], [11.187, 38.158, 16.069], [9.725, 36.75, 18.15], [9.621, 33.864, 18.099], [9.478, 31.057, 18.146], [9.39, 28.176, 18.141], [9.272, 25.356, 18.164], [9.158, 22.467, 18.185], [9.031, 19.639, 18.125], [6.982, 36.748, 18.157], [6.876, 33.873, 18.119], [6.72, 31.053, 18.169], [6.633, 28.164, 18.156], [6.497, 25.351, 18.164], [6.384, 22.471, 18.161], [6.287, 19.645, 18.098], [8.294, 35.313, 20.278], [8.178, 32.462, 20.278], [8.063, 29.612, 20.278], [7.948, 26.76, 20.278], [7.833, 23.91, 20.278], [7.717, 21.059, 20.278], [8.409, 38.164, 20.278], [11.05, 35.313, 20.278], [10.934, 32.462, 20.278], [10.819, 29.612, 20.278], [10.704, 26.76, 20.278], [10.589, 23.91, 20.278], [10.474, 21.059, 20.278], [11.165, 38.164, 20.278], [9.729, 36.739, 22.316], [9.614, 33.888, 22.316], [9.499, 31.037, 22.316], [9.384, 28.186, 22.316], [9.268, 25.335, 22.316], [9.153, 22.484, 22.316], [9.038, 19.633, 22.316], [6.973, 36.739, 22.316], [6.858, 33.888, 22.316], [6.743, 31.037, 22.316], [6.628, 28.186, 22.316], [6.512, 25.335, 22.316], [6.397, 22.484, 22.316], [6.282, 19.633, 22.316]]}, "run_times": ["search of a film's placings with PET-MAD (140 atoms): 149 s on 16 vCPUs (AMD EPYC).", "r²SCAN+rVV10 relaxation of a slab, 5 runs (56 to 140 atoms): 48 to 689 s each on 16 vCPUs (AMD EPYC, Intel Xeon).", "r²SCAN+rVV10 levels of a slab (140 atoms): 135 s on 16 vCPUs (AMD EPYC)."]}